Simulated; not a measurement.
{"formula": "RhPd2Zn5", "space_group": "I4/mmm", "property": "Bader charges", "method": {"name": "r²SCAN, with Bader's analysis of the density", "program": "our DFT code", "known_error": "In our tests on over 100 crystals, our DFT code's and VASP's mean charges of an element differed by 0.01 e in the median, and by about 0.3 e at most, in perchlorates, where our DFT code's match a calculation with all the electrons."}, "notes": ["Sites are numbered by element in the order of the structure's list, and are given only where an element's atoms differ by 0.05 e or more.", "A Bader charge is not an oxidation state: in a salt it's usually smaller, and in an alloy it also counts how the atoms share the space.", "Our own script averages the atoms' charges, and gives any maximum of the density on a bond between two like atoms of a non-metal or metalloid to those atoms.", "Electrons between the atoms, as in an electride, count as an atom's unless the density has a maximum there."], "structure": {"cell": {"a": 3.883, "c": 14.625}, "sites": [["Rh", "2a", 0, 0, 0], ["Pd", "4e", 0, 0, 0.246], ["Zn", "2b", 0, 0, 0.5], ["Zn", "8g", 0, 0.5, 0.1269]], "relaxed_in": "r²SCAN", "starting_structure": "a calculated one from the Alexandria database"}, "values": {"mean_charges_e": {"Rh": -0.69, "Pd": -0.46, "Zn": 0.32}, "charges_of_unlike_sites_e": {"Zn1": 0.25, "Zn2": 0.34}, "mean_basin_volumes_Å3": {"Rh": 18.1, "Pd": 16.1, "Zn": 12.0}}, "ground_state": {"method": "r²SCAN", "program": "our DFT code", "energy_above_hull_meV_per_atom": 40, "magnetic_order": "none"}, "run_times": {"this_property": ["Our DFT code, r²SCAN single point with Bader charges (8 atoms, 800 k-points): 22 s on 4 vCPUs (AMD EPYC)."]}}